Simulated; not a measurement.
{"formula": "Mg3Hf2In3", "space_group": "Pmmm", "property": "Bader charges", "method": {"name": "r²SCAN, with Bader's analysis of the density", "program": "our DFT code", "known_error": "In our tests on over 100 crystals, our DFT code's and VASP's mean charges of an element differed by 0.01 e in the median, and by about 0.3 e at most, in perchlorates, where our DFT code's match a calculation with all the electrons."}, "notes": ["Sites are numbered by element in the order of the structure's list, and are given only where an element's atoms differ by 0.05 e or more.", "A Bader charge is not an oxidation state: in a salt it's usually smaller, and in an alloy it also counts how the atoms share the space.", "Our own script averages the atoms' charges, and gives any maximum of the density on a bond between two like atoms of a non-metal or metalloid to those atoms.", "Electrons between the atoms, as in an electride, count as an atom's unless the density has a maximum there.", "The values leave out spin–orbit coupling."], "structure": {"cell": {"a": 4.392, "b": 4.45, "c": 8.616}, "sites": [["Mg", "1a", 0, 0, 0], ["Mg", "2s", 0.5, 0, 0.246], ["Hf", "2r", 0, 0.5, 0.2542], ["In", "1c", 0, 0, 0.5], ["In", "1f", 0.5, 0.5, 0], ["In", "1h", 0.5, 0.5, 0.5]], "relaxed_in": "r²SCAN", "starting_structure": "a calculated one from the Alexandria database"}, "values": {"mean_charges_e": {"Mg": 1.42, "Hf": 0.03, "In": -1.44}, "charges_of_unlike_sites_e": {"Mg1": 1.37, "Mg2": 1.45, "In1": -1.1, "In2": -2.09, "In3": -1.14}, "mean_basin_volumes_Å3": {"Mg": 7.1, "Hf": 26.5, "In": 31.3}}, "ground_state": {"method": "r²SCAN", "program": "our DFT code", "energy_above_hull_meV_per_atom": 5, "magnetic_order": "none"}, "run_times": {"this_property": ["Our DFT code, r²SCAN single point with Bader charges (8 atoms, 512 k-points): 39 s on 4 vCPUs (AMD EPYC)."]}}